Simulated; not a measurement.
{"material": "amorphous SiO₂/largely crystalline HfO₂ with an oxide layer of 75% Pm and 25% Pb", "family": "dipole layers between amorphous silica and largely crystalline hafnia", "design": {"dopant": "Pm", "codopant": "Pb", "share": 25}, "added_cations_1e14_per_cm2": {"Pb": 1.81, "Pm": 5.44}, "method": "Learned potentials made this structure. NEP89 quenched the two films, and PET-MAD relaxed them, and then, with every mass set to 25 u, melted the middle of the stack at 5000 K, held it at 3200 K for 4.5 ps, cooled it to 1400 K in 9 ps and then to 100 K, and relaxed it. r²SCAN in our DFT code at 500 eV (PAW, Γ point, dipole correction) then relaxed it for up to 12 steps, towards 0.12 eV/Å. Atoms tagged 0 stayed where the potentials put them, and those tagged 2 moved as one body. The undoped stacks' and crystalline oxides' values were calculated beforehand in our DFT code, with the same PAW files. A threshold shift is the vacuum step of a blank, which is the same stack with a layer of HfO₂, less this stack's. The learned potential is poor for open 4f shells, so it melted La in place of Pm, and only the DFT relaxation tells the two apart. There Pm is trivalent, with its 4f electrons held in the core, so their levels are left out of the gap.", "check_against_measurements": "This method missed its check: for six elements, differences between mean shifts were 0.32 V off, where 0.25 was allowed and predicting no change gives 0.44. That supports a large change's direction, and not its size. The other quantities are unchecked. No measured shift was compared for Pb. No measured shift was compared for Pm.", "limits": "There is no silicon channel, gate metal or fixed charge, and the layer was put at the interface by hand. The potentials have no explicit long-range electrostatics. PET-MAD's energies favour large dipoles more than r²SCAN's do, so it probably exaggerates differences between layers. The slab's free faces can set its gap. The melt's height is fixed by an assumed volume for each oxide, which the added thickness mostly repeats.", "note": "This is one small glass. Its step scatters from glass to glass by 0.6 to 1.2 V, depending on the layer, so only the mean of many is a prediction. A state's shares are as our DFT code divides it among the atoms, and another division would give other shares.", "caution": "Some of these results are doubtful; see the notes after them.", "zero_of_the_shifts": "The blank only adds HfO₂ to HfO₂, which should shift nothing, yet its vacuum step lies 0.26 ± 0.05 V from that of the stack with no layer, for an unknown cause. So the zero of these shifts is unsure by about that much, and those from the blank were mostly more negative than the measured ones.", "threshold_shift_of_all_cells_V": {"mean": -0.621, "standard_error": 0.069, "cells": 128, "mean_from_the_stack_with_no_layer": -0.356}, "r2SCAN": {"vacuum_step_hafnia_less_silica_eV": -1.646, "slab_gap_eV": 3.805, "highest_filled_state_shares": {"O": 0.88, "Si": 0.03, "Hf": 0.0, "Pm": 0.01, "Pb": 0.08}, "lowest_empty_state_shares": {"O": 0.42, "Si": 0.02, "Hf": 0.02, "Pm": 0.06, "Pb": 0.49}, "threshold_shift_V": 0.62, "largest_force_left_eV_per_angstrom": 0.4, "dopants": {"Pb": {"effective_coordination_number": 2.66, "oxygen_bond_angstrom": 2.319, "share_of_its_oxygens_on_Si": 0.86, "share_of_its_oxygens_on_Hf": 0.14}, "Pm": {"effective_coordination_number": 5.11, "oxygen_bond_angstrom": 2.338, "share_of_its_oxygens_on_Si": 0.52, "share_of_its_oxygens_on_Hf": 0.63}}, "Si_O_Si_bridges": 38, "oxygens_on_one_Si": 20, "O_O_bonds": 0}, "structure_from_the_learned_potentials": {"cell_angstrom": [10.5, 10.5, 30.0], "elements": "O Si O Si O O O O O O Si O Si O O O O Si O Si O O O Si O O Si O O O O Si Si Si O O Si O Si O O O O O O O Si Si Si O Si O Si Si O Si O O O O Si O Si Si O O O O O O Si O O Hf O O O O O O O Hf O O Hf O O Hf Hf Hf Hf O O O O O Hf O O O O O Hf O Hf Hf Hf O Hf O Hf Hf O O O Hf O Hf Hf O O O O Hf O O O O O O Hf O O Hf O O Hf O O Hf Hf O O O O O Pm O Pm Pm O O Pb Pb O O O O Pm Pm O Pm O", "tags": "1000110001011011010110111001100111110001110011100010011110000100000001001121121222111222111222112121122121211221121121122122122221122211211222111111111111111111111", "positions_angstrom": [[1.632, 3.151, 10.744], [8.499, 0.38, 6.718], [6.005, 5.307, 8.31], [9.253, 5.872, 7.253], [3.638, 1.274, 10.702], [7.336, 3.664, 9.571], [2.183, 1.842, 8.498], [8.112, 10.235, 8.161], [0.698, 2.908, 6.578], [6.861, 8.802, 9.442], [9.8, 2.844, 7.425], [8.106, 2.307, 11.675], [2.15, 1.729, 10.102], [5.594, 0.103, 7.691], [5.857, 7.253, 18.511], [9.039, 9.705, 16.393], [1.512, 9.627, 8.167], [6.65, 6.342, 11.756], [10.091, 1.973, 8.762], [8.317, 7.919, 9.668], [0.085, 2.564, 12.869], [7.318, 10.379, 5.706], [6.238, 0.895, 10.097], [6.751, 5.697, 14.688], [5.236, 6.82, 11.099], [7.854, 5.862, 6.42], [1.434, 7.113, 6.403], [2.003, 6.12, 14.765], [2.972, 8.104, 10.095], [1.994, 0.681, 6.138], [9.397, 4.352, 7.791], [2.497, 5.448, 13.364], [10.221, 10.085, 15.269], [7.902, 3.782, 19.82], [1.138, 4.918, 12.633], [3.853, 1.02, 14.541], [5.011, 2.874, 6.503], [5.503, 6.865, 6.202], [4.252, 7.87, 6.21], [7.864, 6.956, 10.907], [4.047, 8.977, 12.317], [1.286, 0.543, 10.76], [9.069, 6.907, 8.516], [4.816, 9.271, 5.494], [9.643, 4.281, 11.054], [3.019, 6.56, 12.322], [8.079, 3.769, 10.986], [2.5, 8.381, 8.559], [2.096, 2.129, 6.894], [8.59, 2.023, 6.695], [3.849, 7.659, 11.435], [5.71, 4.23, 5.922], [5.738, 3.947, 9.186], [0.496, 3.678, 11.792], [5.467, 1.957, 12.51], [5.136, 1.847, 10.932], [7.973, 2.466, 20.786], [1.685, 7.072, 8.023], [0.053, 6.23, 6.285], [9.991, 10.393, 6.412], [1.025, 9.971, 6.637], [7.053, 4.758, 11.8], [6.66, 10.376, 8.873], [6.28, 5.552, 6.709], [3.852, 8.416, 7.677], [5.303, 1.534, 5.621], [3.381, 3.003, 6.469], [5.571, 2.79, 8.047], [1.128, 8.597, 5.808], [8.21, 6.105, 15.347], [5.718, 0.02, 6.068], [2.946, 6.941, 5.718], [9.55, 0.628, 18.738], [4.558, 0.321, 16.274], [6.397, 9.199, 22.686], [9.347, 3.51, 19.066], [7.835, 7.714, 20.628], [6.394, 3.952, 22.687], [4.284, 8.911, 17.011], [8.147, 3.626, 24.498], [8.147, 8.877, 24.499], [4.645, 5.066, 22.981], [6.579, 4.311, 19.017], [1.323, 2.247, 19.574], [5.117, 2.963, 18.156], [9.896, 9.2, 22.682], [1.153, 1.184, 24.446], [8.145, 10.315, 22.972], [10.034, 1.598, 20.412], [2.849, 0.928, 20.169], [4.84, 2.856, 14.184], [9.899, 1.225, 22.491], [4.647, 1.184, 24.445], [2.893, 3.953, 22.688], [6.777, 9.84, 18.887], [8.794, 2.207, 16.372], [4.647, 10.314, 22.973], [2.804, 6.642, 19.006], [1.144, 3.624, 24.506], [9.384, 0.154, 13.984], [2.881, 9.423, 19.612], [6.396, 6.476, 22.496], [2.895, 7.73, 24.077], [9.144, 7.663, 18.288], [2.895, 2.477, 24.073], [6.217, 6.402, 20.33], [9.896, 2.479, 24.074], [6.482, 10.468, 16.13], [7.986, 0.707, 17.296], [1.141, 8.877, 24.5], [1.146, 5.064, 22.98], [9.249, 8.767, 19.946], [1.006, 0.189, 20.903], [2.898, 1.23, 22.485], [8.405, 10.463, 20.902], [2.885, 4.553, 19.595], [4.642, 3.624, 24.501], [4.863, 9.044, 19.033], [2.554, 7.644, 20.652], [9.899, 3.949, 22.686], [8.139, 1.187, 24.443], [0.541, 7.917, 20.349], [1.152, 6.436, 24.449], [1.145, 10.316, 22.972], [4.695, 7.887, 20.678], [2.9, 6.48, 22.493], [2.894, 9.204, 22.691], [9.895, 6.476, 22.496], [8.148, 6.436, 24.451], [0.731, 0.712, 15.884], [6.689, 0.853, 20.358], [6.394, 1.226, 22.487], [4.647, 8.873, 24.499], [6.397, 7.728, 24.078], [3.926, 2.764, 19.842], [8.085, 5.118, 20.757], [9.896, 7.732, 24.075], [4.562, 5.235, 20.811], [4.024, 0.939, 18.136], [6.394, 2.478, 24.071], [8.148, 5.066, 22.978], [4.646, 6.433, 24.455], [4.041, 4.575, 17.83], [5.151, 2.433, 16.204], [4.887, 3.437, 10.436], [6.508, 4.09, 14.427], [0.486, 2.485, 17.3], [6.779, 1.839, 18.596], [9.551, 0.623, 10.466], [8.624, 2.241, 13.94], [0.524, 8.72, 14.893], [6.634, 6.66, 13.348], [2.428, 10.328, 12.92], [10.256, 6.892, 14.002], [1.416, 5.198, 20.844], [4.812, 0.159, 20.722], [5.654, 6.321, 15.725], [3.538, 4.235, 13.714], [10.307, 5.791, 19.302], [3.542, 6.537, 16.665], [9.427, 8.914, 10.228], [7.372, 7.886, 16.789], [1.361, 4.546, 18.1]]}, "structure_after_r2SCAN": {"cell_angstrom": [10.5, 10.5, 30.0], "elements": "O Si O Si O O O O O O Si O Si O O O O Si O Si O O O Si O O Si O O O O Si Si Si O O Si O Si O O O O O O O Si Si Si O Si O Si Si O Si O O O O Si O Si Si O O O O O O Si O O Hf O O O O O O O Hf O O Hf O O Hf Hf Hf Hf O O O O O Hf O O O O O Hf O Hf Hf Hf O Hf O Hf Hf O O O Hf O Hf Hf O O O O Hf O O O O O O Hf O O Hf O O Hf O O Hf Hf O O O O O Pm O Pm Pm O O Pb Pb O O O O Pm Pm O Pm O", "tags": "1000110001011011010110111001100111110001110011100010011110000100000001001121121222111222111222112121122121211221121121122122122221122211211222111111111111111111111", "positions_angstrom": [[1.552, 3.101, 10.875], [8.499, 0.38, 6.718], [6.005, 5.307, 8.31], [9.253, 5.872, 7.253], [3.627, 1.345, 10.744], [7.342, 3.693, 9.458], [2.183, 1.842, 8.498], [8.112, 10.235, 8.161], [0.698, 2.908, 6.578], [6.866, 8.804, 9.448], [9.8, 2.844, 7.425], [8.343, 2.289, 11.352], [2.128, 1.766, 10.117], [5.594, 0.103, 7.691], [5.279, 7.393, 18.082], [8.479, 9.858, 15.911], [1.512, 9.627, 8.167], [6.711, 6.229, 11.66], [10.091, 1.973, 8.762], [8.329, 7.918, 9.655], [-0.194, 3.334, 13.056], [7.318, 10.379, 5.706], [6.233, 0.905, 10.075], [6.488, 5.744, 14.604], [5.297, 6.636, 10.933], [7.854, 5.862, 6.42], [1.434, 7.113, 6.403], [1.814, 6.294, 14.545], [2.996, 8.081, 10.076], [1.994, 0.681, 6.138], [9.397, 4.352, 7.791], [2.426, 5.694, 13.16], [9.796, 10.269, 14.929], [7.315, 3.917, 19.403], [1.192, 5.345, 12.167], [3.483, 1.121, 14.074], [5.011, 2.874, 6.503], [5.503, 6.865, 6.202], [4.252, 7.87, 6.21], [7.911, 6.922, 10.874], [4.445, 9.087, 11.951], [1.308, 0.519, 10.734], [9.069, 6.907, 8.516], [4.816, 9.271, 5.494], [9.719, 4.416, 10.725], [3.231, 6.862, 12.41], [8.228, 3.787, 10.76], [2.5, 8.381, 8.559], [2.096, 2.129, 6.894], [8.59, 2.023, 6.695], [4.074, 7.693, 11.29], [5.71, 4.23, 5.922], [5.738, 3.947, 9.186], [0.44, 3.969, 11.723], [5.612, 2.005, 12.47], [5.161, 1.847, 10.92], [7.399, 2.6, 20.37], [1.685, 7.072, 8.023], [0.053, 6.23, 6.285], [9.991, 10.393, 6.412], [1.025, 9.971, 6.637], [7.246, 4.666, 11.771], [6.66, 10.376, 8.873], [6.28, 5.552, 6.709], [3.852, 8.416, 7.677], [5.303, 1.534, 5.621], [3.381, 3.003, 6.469], [5.571, 2.79, 8.047], [1.128, 8.597, 5.808], [7.853, 6.188, 15.398], [5.718, 0.02, 6.068], [2.946, 6.941, 5.718], [8.962, 0.881, 18.28], [3.981, 0.384, 15.885], [5.802, 9.313, 22.256], [8.75, 3.703, 18.634], [7.231, 7.836, 20.262], [5.799, 4.066, 22.257], [3.644, 9.004, 16.624], [7.552, 3.74, 24.068], [7.551, 8.992, 24.069], [4.049, 5.181, 22.551], [5.962, 4.433, 18.644], [0.745, 2.398, 19.145], [4.532, 3.05, 17.819], [9.3, 9.314, 22.252], [0.558, 1.298, 24.016], [7.55, 10.429, 22.542], [9.448, 1.738, 19.994], [2.256, 1.021, 19.732], [4.561, 2.94, 13.936], [9.303, 1.34, 22.061], [4.052, 1.298, 24.015], [2.298, 4.068, 22.258], [6.218, 9.952, 18.503], [8.219, 2.33, 15.932], [4.052, 10.428, 22.543], [2.263, 6.719, 18.564], [0.549, 3.738, 24.076], [9.16, 0.459, 13.589], [2.293, 9.514, 19.218], [5.801, 6.591, 22.066], [2.3, 7.844, 23.647], [8.604, 7.796, 17.967], [2.3, 2.591, 23.643], [5.604, 6.512, 19.907], [9.301, 2.594, 23.644], [5.881, 10.464, 15.828], [7.427, 0.832, 16.864], [0.546, 8.991, 24.07], [0.55, 5.179, 22.55], [8.701, 8.837, 19.664], [0.388, 0.306, 20.458], [2.303, 1.344, 22.055], [7.856, 10.595, 20.469], [2.208, 4.617, 19.119], [4.046, 3.738, 24.071], [4.284, 9.194, 18.628], [2.001, 7.706, 20.213], [9.304, 4.063, 22.256], [7.544, 1.301, 24.013], [-0.006, 7.958, 19.975], [0.557, 6.551, 24.019], [0.549, 10.43, 22.542], [4.136, 8.02, 20.261], [2.305, 6.594, 22.063], [2.299, 9.319, 22.261], [9.3, 6.59, 22.066], [7.552, 6.55, 24.021], [0.264, 0.827, 15.715], [6.118, 0.961, 19.932], [5.799, 1.341, 22.057], [4.052, 8.988, 24.069], [5.802, 7.842, 23.648], [3.312, 2.865, 19.451], [7.526, 5.257, 20.327], [9.301, 7.846, 23.645], [3.955, 5.361, 20.391], [3.508, 0.984, 17.783], [5.799, 2.593, 23.641], [7.552, 5.18, 22.548], [4.051, 6.548, 24.025], [3.434, 4.617, 17.4], [4.634, 2.466, 15.886], [4.922, 3.454, 10.457], [6.237, 4.149, 14.32], [-0.212, 2.64, 16.957], [6.235, 1.968, 18.192], [9.612, 0.574, 10.415], [8.278, 2.498, 13.588], [0.07, 8.875, 14.572], [6.587, 6.624, 13.216], [2.504, 10.024, 12.58], [10.0, 6.927, 13.915], [0.803, 5.31, 20.411], [4.228, 0.279, 20.312], [5.297, 6.46, 15.442], [3.337, 4.379, 13.478], [9.702, 5.904, 18.901], [3.233, 6.664, 16.388], [9.433, 8.907, 10.213], [6.905, 8.051, 16.484], [0.694, 4.702, 17.681]]}, "notes_on_the_results": {"known_limit": "Where our DFT code holds a lanthanide's 4f shell in the core, it uses pslibrary's PAW files with an added f projector. That projector was set by agreement with VASP, so a repeat in VASP isn't wholly independent. "}, "run_times": ["melt and quench of 2 cells with the learned potential PET-MAD, 64 runs (163 atoms): 2,333 to 4,987 s each on 4 vCPUs (AMD EPYC, Intel Xeon).", "r²SCAN relaxation in our DFT code, 128 runs (163 atoms): 156 to 1,598 s each on 16 vCPUs (AMD EPYC, Intel Xeon).", "HSE06 single point in our DFT code, 4 runs (163 atoms): 1,265 to 1,348 s each on 16 vCPUs (AMD EPYC, Intel Xeon)."]}